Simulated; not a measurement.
{"formula": "Ca2AgGe", "space_group": "Fm-3m", "property": "optical response and colour of a metal", "method": {"name": "r²SCAN", "program": "dft", "known_error": "In our tests on 21 metals, its reflectance near 633 nm missed the measured one by 4 percentage points in the median, but by 19 to 28 in copper, TiN and AuAl₂, and in an earlier test by 38 in VN."}, "notes": ["The spectrum is that of independent particles, without local fields or spin–orbit coupling. The free electrons' damping isn't calculated, but taken as 0.1 eV. The transitions between bands are smeared by 0.1 eV, and their lifetimes, which would smooth peaks and dips, are left out.", "A reflectance is a flat surface's at normal incidence, and the colour is that of its mirror reflection in daylight. They and ε are means over polarisations. The film is free-standing and has that mean ε, and the sunlight is AM1.5G. The sphere is far smaller than the wavelength, and a value for a range is a mean over photon energy.", "r²SCAN puts the filled d bands of Ag too high, so any transitions from them begin too low, in a true metal by some tenths of an eV.", "The lowest plasmon is taken as the first energy at which ε₁ rises through zero with an ε₂ under 2, or under 5 if that zero is sharp. The strongest peak of energy loss can lie far higher. Over 8 eV ε₁ often grazes zero, so the plasmon can be many eV wide, and another zero could have counted. Its energy hasn't been tested against measurement."], "values": {"unscreened_plasma_energy_of_free_electrons_eV": 4.17, "lowest_plasmon_eV": 11.77, "interband_onset_eV": 0.45, "reflectance_percent": {"450 nm": 55, "550 nm": 52, "633 nm": 55, "650 nm": 54}, "permittivity_at_633_nm": {"ε1": -0.7, "ε2": 20}, "interband_ε2": {"0.5 eV": 2.4, "0.75 eV": 20, "1 eV": 24, "1.25 eV": 11, "1.5 eV": 16, "2 eV": 20, "3 eV": 9.0, "5 eV": 3.9}, "plasmonic_quality_−ε1/ε2_at_633_nm": 0.03, "colour_CIELAB": {"L*": 78, "a*": 3, "b*": -1, "C*": 3}, "sunlight_absorbed_by_an_opaque_piece_percent": 46, "daylight_through_a_10_nm_film_percent": 27, "absorption_of_a_small_sphere_in_water_um2_per_um3": {"400 to 700 nm": 20, "700 to 1350 nm": 6.9}, "mean_interband_ε2_from_800_to_2500_nm": 17}, "structure": {"cell": {"a": 7.265}, "sites": [["Ca", "8c", 0.25, 0.25, 0.25], ["Ag", "4a", 0, 0, 0], ["Ge", "4b", 0.5, 0.5, 0.5]], "relaxed_in": "r²SCAN", "starting_structure": "a calculated one from the Alexandria database"}, "ground_state": {"method": "r²SCAN", "program": "dft", "energy_above_hull_meV_per_atom": 47, "magnetic_order": "none"}, "notes_on_the_results": {"notes": ["The mean ε₁ first rises through zero at 0.69 eV, but with an ε₂ of 18 that is too damped to count as a plasmon. The lowest zero that is sharp, or has little loss, is the plasmon at 11.77 eV.", "Up to 8 eV, the mean ε₂ of the transitions between bands has local peaks of 34 at 0.9 eV, 22 at 1.8 eV and 6.1 at 5.6 eV. It first reaches 1 at 0.45 eV. A clear window, in which it stays under 1 just above the plasmon, is looked for only where the plasmon lies under 5 eV.", "Between 0.5 and 5 eV, a small sphere of it in water absorbs with its most prominent peak at 4.24 eV, where its cross-section for each volume is 109 μm² per μm³ and ε is −2.2 + 3.7i. The sphere's plasmon needs ε₁ near −3.5 and a small ε₂."]}, "run_times": {"this_property": ["r²SCAN single point with independent-particle optics (4 atoms, 9×9×9 k-mesh, 65 bands, k·p interpolation between the k-points): 23 s on 4 vCPUs (AMD EPYC)."]}}